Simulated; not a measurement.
{"material": "amorphous Ta₄₁Zr₃₅Ti₂₄ oxide", "family": "optical oxide films and glasses", "design": {"base": "Ta", "second": "Zr", "second_percent": 35, "third": "Ti", "third_percent": 24, "fourth": null, "fourth_percent": 0}, "nominal_atomic_percent": {"O": 68.8, "Ta": 12.79, "Ti": 7.49, "Zr": 10.92}, "method": "One cell of this glass, which learned potentials quenched from the melt and DFT then relaxed. One cell's values scatter about the glass's. Springs kept the hot anions from pairing. So fast a quench leaves more disorder than a real glass has, and the composition may really crystallise or unmix. VASP then calculated the cells in r²SCAN+rVV10 at one k-point, without spin. A cell counts as relaxed if no force is over 0.15 eV/Å. A learned potential proposes how the ions follow a strain or a field, and directions in which it slides are pinned. That can leave one cell's modulus a fifth too high. The moduli are Voigt's averages, an upper bound. Neighbours are counted within 1.32 times the cation's usual distance to its three nearest anions, and their means are over the cations. The mean bond length averages each kind of bond's median. The formation energy is from the elements' crystals and molecules, whose runs had their own cutoff and k-meshes, with no correction. The electrons' responses are plain r²SCAN's. The spectrum is of independent electrons on a finer mesh, with the empty bands raised by HSE06's shift. Tauc's line is fitted where α is 30,000 to 200,000 per cm, and no gap is given where it ends well below the cells' lowest transitions. The index is at 633 nm, from ε∞ in a finite field, with that spectrum's dispersion.", "check_against_measurements": {"summary": "Against measurements on dense films and bulk glasses of oxides and oxynitrides, this method's mean error, and its root-mean-square error in a change, were: density 1% low and 5% (45 cases); Young's modulus 18% low and 21% (29 cases); index 1% high and 3% (34 cases); dielectric constant κ 3% low and 37% (76 cases); Tauc gap 13% low and 23% (31 cases, and 1 with no value). Over amorphous materials of all sorts, they were 1% high and 2% for 50 bond lengths, and 1% high and 13% for 53 coordination numbers. No formation energy or thermal conductivity was compared.", "properties": {"density": {"bar": "met", "least_change_taken_as_resolved": "12%"}, "Young's modulus": {"bar": "missed, with an error in a change of 21% (23% among films), against a bar of 11% and 64% for predicting no change", "least_change_taken_as_resolved": "26%"}, "refractive index": {"bar": "missed, with an error in a change of 4.1% among films, against a bar of 3.5% and 19% for predicting no change", "least_change_taken_as_resolved": "7%"}, "dielectric constant κ": {"bar": "missed, with an error in a change of 37% (45% among films), against a bar of 15% and 90% for predicting no change", "least_change_taken_as_resolved": "57%"}, "Tauc gap": {"bar": "missed, with an error in a change of 23%, against a bar of 9% and 39% for predicting no change", "least_change_taken_as_resolved": "26%"}, "mean bond length": {"bar": "missed, with an error in a change of 2.7% among films, against a bar of 2% and 22% for predicting no change", "least_change_taken_as_resolved": "4%"}, "mean coordination number": {"bar": "missed, with an error in a change of 13% (15% among films), against a bar of 10% and 69% for predicting no change", "least_change_taken_as_resolved": "17%"}}}, "known_limit": "In the comparison with measurements, five of nine films with much La or Zr had a calculated κ of 1.6 to 1.8 times the measured one, though two of LaLuO₃ had a third too little. So a rise in κ that comes from adding either may not be real.", "atoms_in_the_cell": {"O": 66, "Ta": 12, "Ti": 8, "Zr": 10}, "density_g_per_cm3": 6.144, "youngs_modulus_gpa": 124.41, "mean_coordination": 5.9, "mean_bond_length_angstrom": 2.017, "formation_energy_ev_per_atom": -3.29, "static_dielectric_constant": 19.95, "refractive_index": 2.183, "tauc_gap_ev": 4.45, "bulk_modulus_gpa": 97.977, "shear_modulus_gpa": 48.282, "electronic_dielectric_constant": 4.565, "hse06_gap_between_levels_at_gamma_ev": 4.46, "failures": [], "structure_from_the_learned_potential": {"cubic_cell_side_angstrom": 10.701, "positions_angstrom": {"O": [[6.58, 0.706, 9.554], [6.951, 7.72, 10.09], [0.922, 4.206, 3.262], [1.304, 0.707, 0.747], [1.69, 5.955, 1.541], [5.367, 5.804, 6.086], [8.399, 3.1, 10.177], [4.036, 4.196, 3.988], [8.198, 8.246, 3.163], [3.705, 8.797, 6.203], [1.642, 7.136, 7.575], [8.133, 6.796, 6.028], [0.465, 9.592, 7.076], [6.148, 7.747, 7.426], [9.932, 6.377, 10.651], [10.424, 7.701, 5.078], [3.136, 0.867, 6.805], [2.934, 3.179, 1.563], [3.164, 4.826, 7.676], [5.003, 2.88, 6.218], [8.412, 1.507, 7.986], [8.814, 4.303, 2.035], [5.897, 9.431, 2.311], [3.183, 1.229, 3.8], [10.075, 3.734, 7.883], [3.667, 10.24, 1.318], [5.246, 0.128, 4.69], [7.323, 4.13, 6.634], [10.405, 0.588, 9.158], [1.678, 7.509, 10.271], [6.688, 5.677, 3.88], [9.334, 2.708, 4.08], [9.344, 1.304, 1.46], [2.132, 9.727, 4.493], [6.77, 6.464, 1.583], [8.59, 6.127, 8.646], [2.477, 2.306, 9.342], [10.393, 1.356, 6.268], [6.123, 10.631, 7.093], [4.615, 7.336, 3.965], [5.328, 1.687, 1.121], [8.538, 9.261, 8.781], [0.965, 1.784, 3.032], [7.618, 10.413, 0.776], [6.538, 8.535, 4.885], [4.991, 9.532, 10.064], [6.012, 5.382, 8.882], [10.316, 6.706, 2.739], [1.947, 6.476, 4.938], [5.867, 4.28, 0.791], [1.771, 8.728, 1.627], [4.908, 2.669, 8.776], [2.163, 3.121, 5.562], [3.583, 4.961, 10.444], [1.192, 4.962, 9.618], [10.54, 9.99, 2.874], [10.045, 4.846, 5.434], [6.498, 3.25, 3.518], [7.424, 1.758, 5.721], [0.162, 3.542, 0.662], [9.631, 8.7, 0.643], [8.567, 9.793, 6.01], [7.913, 0.146, 3.551], [2.504, 9.883, 9.45], [3.993, 7.302, 9.4], [4.431, 7.521, 1.221]], "Ta": [[1.514, 0.698, 9.693], [3.232, 8.618, 0.183], [5.665, 10.609, 0.811], [2.499, 6.14, 8.835], [2.459, 2.998, 3.757], [10.082, 2.736, 2.422], [7.047, 4.602, 2.309], [7.094, 5.894, 7.432], [5.607, 4.203, 4.97], [0.363, 5.831, 4.284], [6.176, 7.74, 2.991], [0.364, 7.414, 1.163]], "Ti": [[5.069, 7.691, 5.733], [8.616, 8.181, 5.063], [3.591, 10.669, 5.342], [8.879, 9.979, 2.291], [8.724, 7.756, 9.889], [9.805, 0.019, 7.229], [1.808, 4.442, 0.716], [7.014, 0.108, 5.114]], "Zr": [[9.794, 4.477, 9.619], [8.55, 1.161, 10.12], [6.482, 9.349, 8.62], [4.372, 3.056, 10.701], [3.24, 2.858, 7.364], [5.407, 6.217, 10.614], [1.523, 8.306, 5.944], [6.456, 1.841, 7.636], [1.833, 10.599, 2.642], [9.243, 3.021, 6.156]]}}, "structure_relaxed_by_dft": {"cubic_cell_side_angstrom": 10.692, "positions_angstrom": {"O": [[6.565, 0.695, 9.541], [6.974, 7.717, 10.06], [0.906, 4.192, 3.275], [1.329, 0.679, 0.709], [1.668, 5.946, 1.566], [5.367, 5.807, 6.074], [8.374, 3.115, 10.169], [4.042, 4.166, 4.008], [8.169, 8.24, 3.124], [3.693, 8.796, 6.216], [1.651, 7.142, 7.593], [8.111, 6.789, 5.98], [0.469, 9.579, 7.105], [6.149, 7.736, 7.411], [9.922, 6.388, 10.643], [10.405, 7.692, 5.087], [3.112, 0.859, 6.836], [2.931, 3.186, 1.569], [3.191, 4.843, 7.674], [4.981, 2.877, 6.233], [8.389, 1.489, 7.97], [8.84, 4.31, 2.06], [5.898, 9.468, 2.341], [3.171, 1.226, 3.824], [10.042, 3.706, 7.882], [3.678, 10.243, 1.327], [5.222, 0.124, 4.679], [7.296, 4.149, 6.569], [10.378, 0.579, 9.154], [1.695, 7.493, 10.291], [6.624, 5.705, 3.843], [9.34, 2.666, 4.085], [9.357, 1.281, 1.449], [2.124, 9.713, 4.501], [6.814, 6.471, 1.55], [8.61, 6.15, 8.603], [2.471, 2.31, 9.344], [10.367, 1.322, 6.267], [6.091, 10.613, 7.079], [4.556, 7.354, 3.964], [5.352, 1.713, 1.125], [8.53, 9.267, 8.741], [0.981, 1.779, 2.996], [7.62, 10.404, 0.769], [6.505, 8.523, 4.849], [5.017, 9.505, 10.085], [6.048, 5.369, 8.88], [10.293, 6.711, 2.738], [1.936, 6.459, 4.955], [5.851, 4.292, 0.801], [1.813, 8.695, 1.657], [4.896, 2.663, 8.78], [2.126, 3.122, 5.573], [3.581, 4.971, 10.445], [1.187, 4.95, 9.607], [10.546, 9.951, 2.854], [10.003, 4.837, 5.426], [6.535, 3.265, 3.523], [7.382, 1.755, 5.713], [0.162, 3.529, 0.654], [9.641, 8.719, 0.616], [8.536, 9.768, 5.995], [7.924, 0.137, 3.554], [2.549, 9.851, 9.458], [4.011, 7.299, 9.42], [4.502, 7.538, 1.268]], "Ta": [[1.522, 0.673, 9.641], [3.248, 8.612, 0.198], [5.672, 10.616, 0.827], [2.508, 6.133, 8.85], [2.457, 3.0, 3.765], [10.078, 2.73, 2.415], [7.058, 4.614, 2.294], [7.091, 5.911, 7.403], [5.636, 4.191, 4.98], [0.342, 5.828, 4.29], [6.112, 7.73, 2.946], [0.362, 7.432, 1.177]], "Ti": [[5.051, 7.689, 5.713], [8.599, 8.177, 5.011], [3.574, 10.66, 5.361], [8.876, 9.967, 2.276], [8.744, 7.758, 9.854], [9.769, 10.68, 7.234], [1.798, 4.439, 0.725], [6.991, 0.104, 5.098]], "Zr": [[9.784, 4.488, 9.609], [8.545, 1.171, 10.109], [6.469, 9.348, 8.609], [4.369, 3.057, 0.006], [3.219, 2.869, 7.359], [5.435, 6.212, 10.599], [1.519, 8.29, 5.946], [6.421, 1.83, 7.634], [1.847, 10.588, 2.643], [9.219, 2.996, 6.147]]}}, "run_times": ["melt and quench on the learned potential PET-MAD-S 1.6 (with VASP's single points, to correct its pressure), 6 runs (96 to 103 atoms): 5,354 to 9,080 s each on 4 vCPUs (AMD EPYC).", "r²SCAN+rVV10 relaxation in VASP, 6 runs (96 to 103 atoms): 477 to 927 s each on 16 vCPUs (AMD EPYC, Intel Xeon).", "r²SCAN response to a field in VASP, 4 runs (96 to 103 atoms): 998 to 2,627 s each on 16 vCPUs (AMD EPYC, Intel Xeon).", "r²SCAN+rVV10 force constants in VASP, 4 runs (96 to 103 atoms): 620 to 1,228 s each on 16 vCPUs (AMD EPYC).", "r²SCAN+rVV10 elastic constants in VASP, 6 runs (96 to 103 atoms): 861 to 1,624 s each on 16 vCPUs (AMD EPYC, Intel Xeon).", "HSE06 levels in VASP, 4 runs (96 to 103 atoms): 220 to 349 s each on 16 vCPUs (AMD EPYC).", "r²SCAN optical spectrum in VASP, 4 runs (96 to 103 atoms): 847 to 1,510 s each on 16 vCPUs (AMD EPYC)."]}